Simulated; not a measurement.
{"formula": "Sc4GeSbTe2", "space_group": "P2/m", "property": "orbital make-up of the electronic states", "method": {"name": "r²SCAN, with Löwdin's projections of the states", "program": "our DFT code", "known_error": "In our tests on 61 crystals, our DFT code and VASP agreed within 0.05 eV on a centre and 1 point on a share nine times in ten, but another choice of orbitals often changes a share by 10 to 60% of itself, and typically moves a centre by 0.1 eV, or by 0.3 for an early metal's d and 0.7 for a metal's p."}, "notes": ["Our DFT code projects the states on free atoms' orbitals, made orthogonal by Löwdin's method, and our own script averages over energy, so counts and shares are approximate.", "A shell's centre is the mean energy of the middle 80% of its filled states, over all its element's atoms, and its marks are the means around their 10% and 90% points. Its count includes its share of the bonds, so a formally empty shell has one too.", "Energies are from the Fermi level, and states are counted down to −17 eV. A shell may have gaps between its marks, so its centre is a mean and needn't be a level. Weight in a distant band can pull a mark far out, and the centre too.", "Densities of states are of both spins, and are converged to about 5%, except beside narrow peaks and in dips. Those at the Fermi level are averaged over about 0.1 eV, so beside a steep edge they take in its tail.", "The rest of the states lies in shells that aren't named, such as most elements' outer s, or in no orbital, as between the atoms. Most metals' empty p shells aren't projected on, so their neighbours' counts and shares take in part of that weight.", "The d shell of Sc is wide enough to take in part of the neighbours' states, so its weight in the filled states and at the Fermi level can be too high.", "These states are calculated without spin–orbit coupling, which would split Sb 5p and Te 5p."], "structure": {"cell": {"a": 7.105, "b": 4.087, "c": 7.146, "beta": 109.22}, "sites": [["Sc", "2m", 0.2415, 0, 0.7719], ["Sc", "2n", 0.2274, 0.5, 0.2216], ["Ge", "1a", 0, 0, 0], ["Sb", "1e", 0.5, 0.5, 0], ["Te", "1f", 0, 0.5, 0.5], ["Te", "1g", 0.5, 0, 0.5]], "relaxed_in": "r²SCAN", "starting_structure": "a calculated one from the Alexandria database"}, "values": {"filled_shells": {"Sc 3d": {"electrons_per_atom": 1.8, "centre_eV": -2.64, "lower_mark_eV": -6.8, "upper_mark_eV": -0.7}, "Ge 4s": {"electrons_per_atom": 1.5, "centre_eV": -8.61, "lower_mark_eV": -8.9, "upper_mark_eV": -7.3}, "Ge 4p": {"electrons_per_atom": 3.5, "centre_eV": -2.16, "lower_mark_eV": -4.3, "upper_mark_eV": -1.4}, "Sb 5s": {"electrons_per_atom": 1.6, "centre_eV": -10.0, "lower_mark_eV": -10.3, "upper_mark_eV": -8.6}, "Sb 5p": {"electrons_per_atom": 4.0, "centre_eV": -3.01, "lower_mark_eV": -4.8, "upper_mark_eV": -1.8}, "Te 5s": {"electrons_per_atom": 1.7, "centre_eV": -12.37, "lower_mark_eV": -12.9, "upper_mark_eV": -11.2}, "Te 5p": {"electrons_per_atom": 4.7, "centre_eV": -4.0, "lower_mark_eV": -5.4, "upper_mark_eV": -2.4}}, "states_at_the_fermi_level_per_eV_per_atom": 0.32, "mean_states_per_eV_per_atom_in_ranges_from_the_fermi_level": {"−1.5 to 0 eV": 0.21, "−0.3 to 0 eV": 0.24, "0 to 0.3 eV": 0.47, "0 to 1.5 eV": 0.99}, "shares_at_the_fermi_level_percent": {"Sc 3d": 85, "Te 5p": 4, "Ge 4p": 2, "Sb 5p": 2, "the rest": 6}, "states_at_the_fermi_level_per_eV_per_atom_of_its_element": {"Sc 3d": 0.54, "Ge 4s": 0.002, "Ge 4p": 0.057, "Sb 5s": 0.003, "Sb 5p": 0.055, "Te 5s": 0.002, "Te 5p": 0.052}}, "ground_state": {"method": "r²SCAN", "program": "our DFT code", "energy_above_hull_meV_per_atom": 15, "magnetic_order": "none"}, "notes_on_the_results": {"notes": ["Within 1.5 eV of the Fermi level the density of states, per eV and atom and averaged over about 0.1 eV, is highest (2.39) at the upper end of that range. Within 1.5 eV of the Fermi level it is lowest (0.096) at −0.75 eV."]}, "run_times": {"this_property": ["Our DFT code, r²SCAN single point with density of states (8 atoms, 324 k-points, 1,600-point k-mesh for the density of states): 39 s on 16 vCPUs (AMD EPYC)."]}}